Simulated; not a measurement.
{"formula": "NiZr4S8", "space_group": "C2/m", "property": "electric field gradients and quadrupole couplings", "method": {"name": "r²SCAN", "program": "our DFT code", "known_error": "In our tests on 74 crystals, none a known magnet or with a U, 83 quadrupole couplings lay typically 10% from the measured ones, but small ones can be far off, and in four salts with nearly degenerate d orbitals Fe's Mössbauer splittings were mostly 1.6 to 3 times too large."}, "notes": ["The gradients are for atoms at rest. Vzz is the tensor's principal value of largest size. A coupling is the size of eQVzz/h, for the isotope's tabulated quadrupole moment Q (Stone, IAEA, INDC(NDS)-0833, 2021). A site's number counts its element's sites in the structure's order.", "The gradient at Ni is less sure than the known error says. In our repeats of gradients over 0.3 × 10²¹ V/m² that passed our other checks, our DFT code's and VASP's sizes differed by over a quarter at 17 of 48 sites of Ni and 12 of 44 of Ir, against 4% of all others.", "The gradients are those of the magnetic state, whose order, uneven filling of the orbitals or slight distortion can give a site a gradient or an asymmetry that the structure's symmetry forbids. Where it makes a site's atoms differ, the largest is given. An NQR line leaves out the hyperfine field of that order, which would split it.", "The remaining notes are on the crystal's structure and ground state.", "Without a U, r²SCAN can turn an insulating sulfide or selenide with moments into a metal, as r²SCAN did GaV₄S₈ in our tests, though most such metals had no gap in HSE06 either.", "r²SCAN can give a metal moments that are too large, or that the real one lacks, and can choose the wrong order."], "caution": "Some of these results are doubtful; see the notes after them.", "structure": {"cell": {"a": 11.616, "b": 7.273, "c": 8.539, "beta": 132.69}, "sites": [["Ni", "2a", 0, 0, 0], ["Zr", "4h", 0, 0.2526, 0.5], ["Zr", "4i", 0.2636, 0, 0.0021], ["S", "4i", 0.0355, 0, 0.3224], ["S", "4i", 0.4504, 0, 0.6608], ["S", "8j", 0.202, 0.2385, 0.1638]], "relaxed_in": "r²SCAN", "starting_structure": "a guess, made by putting other elements into another crystal's structure, and relaxing or resizing it with learned potentials"}, "values": {"sites": {"Ni": {"Vzz_1e21_V_per_m2": 1.99, "asymmetry": 0.57, "isotope": "61Ni", "quadrupole_coupling_size_MHz": 7.78, "highest_NQR_line_MHz": 4.1}, "Zr1": {"Vzz_1e21_V_per_m2": 2.52, "asymmetry": 0.83, "isotope": "91Zr", "quadrupole_coupling_size_MHz": 10.7, "highest_NQR_line_MHz": 2.92}, "Zr2": {"Vzz_1e21_V_per_m2": -3.25, "asymmetry": 0.01, "isotope": "91Zr", "quadrupole_coupling_size_MHz": 13.8, "highest_NQR_line_MHz": 4.14}, "S1": {"Vzz_1e21_V_per_m2": 4.08, "asymmetry": 0.34, "Vzz_axis": "along c (towards a neighbouring Ni)", "isotope": "33S", "quadrupole_coupling_size_MHz": 6.85, "highest_NQR_line_MHz": 3.49}, "S2": {"Vzz_1e21_V_per_m2": -0.61, "asymmetry": 0.48, "Vzz_axis": "towards a neighbouring Zr", "isotope": "33S", "quadrupole_coupling_size_MHz": 1.02, "highest_NQR_line_MHz": 0.529}, "S3": {"Vzz_1e21_V_per_m2": 3.86, "asymmetry": 0.4, "Vzz_axis": "towards a neighbouring Ni", "isotope": "33S", "quadrupole_coupling_size_MHz": 6.47, "highest_NQR_line_MHz": 3.32}}}, "ground_state": {"method": "r²SCAN", "program": "our DFT code", "energy_above_hull_meV_per_atom": 50, "magnetic_order": "antiferromagnetic"}, "notes_on_the_results": {"notes": ["By Löwdin's projections, S1's p orbital along the axis of Vzz holds 1.52 electrons, and the two across it 1.58 each on average; S2's p orbital along the axis of Vzz holds 1.54 electrons, and the two across it 1.54 each on average; S3's p orbital along the axis of Vzz holds 1.53 electrons, and the two across it 1.57 each on average. These counts move charge from anions to cations, so they compare only between sites with like neighbours, and to about 0.03 electron. In our tests an imbalance of under 0.2 electron followed the gradient poorly.", "At Ni, Zr1 and Zr2, a coarser mesh of k-points may change the gradient by up to a quarter, or by 0.04 × 10²¹ V/m² where it is small.", "Where the asymmetry is near 1, Vzz's sign and axis say little."]}, "run_times": {"this_property": ["Our DFT code, r²SCAN single point with electric field gradients, 2 runs (26 atoms, spin-polarised): 58 s (96 k-points) and 2.1 min (180 k-points) on 16 vCPUs (Intel Xeon).", "Our DFT code, r²SCAN single point (26 atoms, 180 k-points, spin-polarised): 3.4 min on 16 vCPUs (Intel Xeon).", "Together these used 1.7 vCPU-hours."]}}